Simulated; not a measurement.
{"formula": "Mg3GaSn2", "space_group": "C2/c", "property": "relaxed structure and formation energy", "method": {"name": "r²SCAN", "program": "dft", "known_error": "On alloys and other crystals with few anions or none in our tests, it missed measured formation enthalpies by 0.05 eV per atom and volumes by 1.5% on average. Its competing phases and elements may have used any of our builds. Put on one zero, their energies agreed within 0.13 meV per atom in nine of ten, but about one magnetic run in fifty ended in another state."}, "notes": ["A learned potential took the relaxation's first steps, and DFT finished it. No distortion of lower symmetry was looked for, except any that an order of spins or orbitals brings, so the crystal may be unstable against one.", "The values with spin–orbit coupling rest on a further run, with no atom moved. All the others leave it out.", "The hull is built from a list of measured and predicted phases of these elements, in the same method. Most of those were relaxed by a learned potential and then loosely by DFT, which in a few left the potential's cell as it was.", "The states at the Fermi level are averaged over about 0.1 eV.", "A label such as Mg1 counts that element's sites, in the structure's order.", "The formation energy is relative to hcp Mg, α-Ga and grey Sn.", "Our list of phases has no other structure of this formula, so none was compared.", "r²SCAN puts grey tin, the reference for Sn, about 0.1 eV per atom too far below white tin, the metal (against the real difference in Mehl et al., arXiv:2010.07168). So a metal's formation energy can be about 0.1 eV too high for each Sn atom, as our fit to measured intermetallics also finds, with a wide scatter. That changes its energy above the hull only where elemental Sn is a competing phase."], "values": {"formation_energy_eV_per_atom": -0.065, "energy_above_hull_meV_per_atom": 137, "cohesive_energy_eV_per_atom": 2.48, "band_gap_eV": 0.0, "states_at_fermi_level_per_eV_per_atom": 0.37, "unenhanced_sommerfeld_coefficient_mJ_per_K2_per_mol_of_atoms": 0.87, "density_g_per_cm3": 4.78, "volume_Å3_per_atom": 22.01, "magnetic_order": "none", "formation_energy_with_spin_orbit_eV_per_atom": -0.064, "band_gap_with_spin_orbit_eV": 0.0, "states_at_fermi_level_with_spin_orbit_per_eV_per_atom": 0.37, "dimensions_of_bonding": 3, "is_polar": false, "nearest_neighbours_Å": {"Mg–Ga": 2.92, "Mg–Sn": 3.0}, "neighbours": {"Mg1": "4 Ga (1 at 2.92, 1 at 3.16 and 2 at 3.26 Å), 4 Sn (2 at 3.01 and 2 at 3.11 Å) and 4 Mg (2 at 3.14 and 2 at 3.26 Å) [cuboctahedron]", "Mg2": "2 Ga at 2.97 and 3.11 Å, 6 Sn at 3.00 to 3.41 Å and 4 Mg (1 at 3.14, 2 at 3.23 and 1 at 3.33 Å) [cuboctahedron]", "Ga": "8 Mg at 2.92 to 3.26 Å, 2 Sn at 3.11 Å and 2 Ga at 3.15 Å [cuboctahedron]", "Sn": "8 Mg at 3.00 to 3.41 Å, 1 Ga at 3.11 Å and 3 Sn (2 at 3.27 and 1 at 3.45 Å) [cuboctahedron]"}, "lowest_mixture_of_other_formulas": [{"formula": "Mg2Sn", "space_group": "Fm-3m", "share_of_atoms": 0.65, "formation_energy_eV_per_atom": -0.26, "structure_is_from": "the Materials Project"}, {"formula": "Mg2Ga5", "space_group": "I4/mmm", "share_of_atoms": 0.233, "formation_energy_eV_per_atom": -0.137, "structure_is_from": "the Materials Project"}, {"formula": "Sn", "share_of_atoms": 0.117}], "energy_above_that_mixture_meV_per_atom": 137}, "structure": {"cell": {"a": 15.316, "b": 6.082, "c": 5.711, "beta": 96.64}, "sites": [["Mg", "4e", 0, 0.1295, 0.25], ["Mg", "8f", 0.1629, 0.3766, 0.0868], ["Ga", "4e", 0, 0.6103, 0.25], ["Sn", "8f", 0.1606, 0.1307, 0.6083]], "relaxed_in": "r²SCAN", "before_relaxation": {"source": "a calculated one from the Alexandria database", "space_group": "C2/c", "cell": {"a": 15.379, "b": 6.228, "c": 5.689, "beta": 95.04}, "sites": [["Mg", "4e", 0, 0.1273, 0.25], ["Mg", "8f", 0.1625, 0.3749, 0.0839], ["Ga", "4e", 0, 0.6052, 0.25], ["Sn", "8f", 0.1626, 0.1347, 0.6029]]}}, "notes_on_the_results": {"notes": ["No moments survive from a start with parallel spins."]}, "run_times": {"relaxation_and_ground_state": ["The learned potential PET-MAD, first guess at the structure, which DFT may not use (12 atoms): 12 s on 4 vCPUs (AMD EPYC).", "r²SCAN single point, 2 runs (12 atoms): 17 s (147 k-points, light settings) and 36 s (48 k-points, spin-polarised) on 4 vCPUs (Intel Xeon).", "r²SCAN single point, 2 runs (12 atoms): 8 s (147 k-points, spin-polarised, light settings) and 33 s (405 k-points) on 16 vCPUs.", "r²SCAN relaxation, 2 runs (12 atoms): 13 s (144 k-points, 6 steps) and 17 s (405 k-points, 5 steps) on 16 vCPUs.", "r²SCAN single point with band energies (12 atoms, 192 k-points, bands at 257 k-points): 38 s on 16 vCPUs (Intel Xeon).", "r²SCAN single point with density of states (12 atoms, 75 k-points, 600-point k-mesh for the density of states): 11 s on 16 vCPUs (Intel Xeon).", "r²SCAN+SOC single point with density of states (12 atoms, 75 k-points, 600-point k-mesh for the density of states): 37 s on 16 vCPUs (AMD EPYC).", "Together these used 46 vCPU-minutes."]}}